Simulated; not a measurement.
{"formula": "RbBrF6", "space_group": "R-3m", "property": "lattice thermal conductivity", "of": {"temperature_K": 300}, "method": {"name": "harmonic phonons by finite displacements in r²SCAN", "program": "Our DFT code for the forces and phonopy 4.13 for the interpolation, with our own scripts for the force constants and sums", "known_error": "In our tests of r²SCAN, 11 of 136 crystals with a measured structure had an imaginary mode, and in 7 crystals whose lowest mode was at 20i to 73i cm⁻¹, VASP's lay within 9 cm⁻¹ of it."}, "notes": ["The remaining notes are on the crystal's structure and ground state.", "The gap of a halide in r²SCAN is typically 25 to 35% too narrow, by our tests."], "caution": "Some of these results are doubtful; see the notes after them.", "values": {"conductivity_W_per_m_K": null}, "structure": {"cell": {"a": 7.761, "c": 7.575}, "sites": [["Rb", "3a", 0, 0, 0], ["Br", "3b", 0, 0, 0.5], ["F", "18h", 0.1127, 0.8873, 0.6469]], "relaxed_in": "r²SCAN", "starting_structure": "a calculated one from the Materials Cloud three-dimensional crystals database, as copied in the data set Massive Atomic Diversity"}, "ground_state": {"method": "r²SCAN", "program": "our DFT code", "energy_above_hull_meV_per_atom": 0, "magnetic_order": "none"}, "notes_on_the_results": {"notes": ["No conductivity was calculated, since the Boltzmann equation needs every phonon to be real.", "There are imaginary modes at 1 of the 6 wavevectors that were calculated. The lowest calculated mode is 39i cm⁻¹ at Γ. It has 100% of its kinetic energy on F, and moves the atoms mostly perpendicular to c. F moves furthest. So the crystal would distort at 0 K, unless zero-point motion prevents it. Heat can make such a structure stable, which harmonic phonons can't show."]}, "run_times": {"this_property": ["Our DFT code, r²SCAN single point, 28 runs: from 8 s (8 atoms, 128 k-points) to 25 s (16 atoms, 64 k-points) on 4 vCPUs (AMD EPYC), summing to 8.3 min.", "Our DFT code, r²SCAN single point, 11 runs (32 atoms, 32 k-points): 10 to 20 s each on 16 vCPUs (AMD EPYC), summing to 2.9 min.", "Our DFT code, r²SCAN DFPT permittivity and Born charges with their ground state (8 atoms, 108 k-points, further k-points of its own for the field's response): 10 s on 4 vCPUs (AMD EPYC).", "phonopy, phonon spectrum and thermal properties from given force constants (8 atoms): 2 s on 4 vCPUs (Intel Xeon).", "phonopy, phonon density of states from given force constants (8 atoms): 1 s on 4 vCPUs (Intel Xeon).", "Together these used 80 vCPU-minutes."]}}